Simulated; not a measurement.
{"material": "amorphous SiO₂/largely crystalline HfO₂ with an oxide layer of Ge, at 3.6×10¹⁴ cations/cm²", "family": "thinner and thicker dipole layers between amorphous silica and largely crystalline hafnia", "design": {"dopant": "Ge", "codopant": null, "share": 50, "cations": 4}, "added_cations_1e14_per_cm2": {"Ge": 3.63}, "method": "Learned potentials made this structure. NEP89 quenched the two films, and PET-MAD relaxed them, and then, with every mass set to 25 u, melted the middle of the stack at 5000 K, held it at 3200 K for 4.5 ps, cooled it to 1400 K in 9 ps and then to 100 K, and relaxed it. r²SCAN at 500 eV (PAW, Γ point, dipole correction) then relaxed it for up to 12 steps, towards 0.12 eV/Å. Atoms tagged 0 stayed where the potentials put them, and those tagged 2 moved as one body. The undoped stacks' and crystalline oxides' values were calculated beforehand in the DFT code, with the same PAW files. A threshold shift is the vacuum step of a blank, which is the same stack with a layer of HfO₂, less this stack's. The blank's layer has as many cations as this one. What HSE06 adds to the blank is taken from a blank with eight. No cell was tested for whether bonds still join the silica to the hafnia.", "check_against_measurements": "At this dose the method failed its check. With La, Al and Y, mean shifts from the blank were 0.165 V off, where predicting no shift gives 0.166, though the three came out in the measured order. From the stack with no layer, which wasn't the check's zero, they were 0.05 V off. The measured values were interpolated or scaled from other doses, and the other elements and quantities are unchecked at this one. No measured shift was compared for Ge.", "limits": "There is no silicon channel, gate metal or fixed charge, and the layer was put at the interface by hand. The potentials have no explicit long-range electrostatics. PET-MAD's energies favour large dipoles more than r²SCAN's do, so it probably exaggerates differences between layers. The slab's free faces can set its gap. The melt's height is fixed by an assumed volume for each oxide, which the added thickness mostly repeats.", "note": "This is one small glass. Its step scatters from glass to glass by 0.6 to 1.2 V, depending on the layer, so only the mean of many is a prediction. A state's shares are as the DFT code divides it among the atoms, and another division would give other shares.", "zero_of_the_shifts": "The blank only adds HfO₂ to HfO₂, which should shift nothing, yet its vacuum step lies 0.21 ± 0.05 V from that of the stack with no layer, for an unknown cause. So the zero of these shifts is unsure by about that much, and those from the blank were mostly more negative than the measured ones.", "threshold_shift_of_all_cells_V": {"mean": 0.013, "standard_error": 0.075, "cells": 125, "mean_from_the_stack_with_no_layer": 0.232}, "r2SCAN": {"vacuum_step_hafnia_less_silica_eV": -0.784, "slab_gap_eV": 4.357, "highest_filled_state_shares": {"Si": 0.0, "O": 0.95, "Hf": 0.05, "Ge": 0.0}, "lowest_empty_state_shares": {"Si": 0.01, "O": 0.44, "Hf": 0.49, "Ge": 0.07}, "threshold_shift_V": -0.448, "largest_force_left_eV_per_angstrom": 0.55, "dopants": {"Ge": {"effective_coordination_number": 4.05, "oxygen_bond_angstrom": 1.766, "share_of_its_oxygens_on_Si": 0.59, "share_of_its_oxygens_on_Hf": 0.41}}, "Si_O_Si_bridges": 40, "oxygens_on_one_Si": 16, "O_O_bonds": 0}, "structure_from_the_learned_potentials": {"cell_angstrom": [10.5, 10.5, 28.0], "elements": "Si Si O O Si O Si O Si Si O O O O O O Si O O Si O O Si O O O O O Si O O O O Si O O Si Si O O Si O Si Si O O Si Si O O O O O O Si O O O O O O O Si O O Si O Si Si O O Si O O O Hf Hf O Hf Hf O Hf Hf O O O O O O Hf O O O O O O O O O Hf Hf O O O Hf Hf O O O Hf O O O O Hf O Hf O O Hf Hf O Hf Hf Hf Hf O O O O O Hf O Hf O O O O O Hf O O O Hf O O Ge Ge O Ge O O O O Ge O", "tags": "101011110001111000100001101100000001100111100011101010011100011000010001112212221112122122111221222121121112122221211122121121211122221121211122111111111111", "positions_angstrom": [[0.062, 4.184, 11.98], [3.743, 7.962, 6.281], [10.28, 7.519, 13.183], [6.683, 7.696, 8.176], [9.373, 6.998, 11.952], [1.414, 8.06, 9.466], [7.43, 1.052, 13.872], [2.686, 5.627, 9.303], [7.82, 4.75, 7.334], [2.595, 2.684, 7.61], [5.491, 1.182, 6.447], [4.3, 1.91, 14.751], [3.968, 6.227, 12.132], [4.2, 10.155, 13.376], [10.23, 3.432, 16.615], [7.615, 5.301, 8.852], [2.109, 6.927, 8.59], [10.08, 1.79, 8.446], [6.092, 6.65, 10.581], [6.416, 6.373, 9.06], [4.412, 10.348, 8.409], [3.906, 3.559, 7.929], [4.159, 0.345, 6.873], [10.369, 10.296, 13.102], [7.521, 0.088, 12.564], [9.396, 4.462, 7.17], [3.655, 4.013, 13.342], [6.418, 9.663, 10.207], [6.806, 7.455, 6.564], [1.114, 6.364, 7.458], [6.284, 1.548, 8.943], [2.072, 2.208, 9.046], [2.573, 7.153, 5.428], [4.028, 4.717, 9.05], [5.128, 5.672, 8.397], [10.493, 3.611, 10.433], [10.32, 8.209, 9.599], [6.64, 1.864, 7.378], [7.368, 5.939, 6.308], [1.593, 4.792, 12.023], [3.087, 2.621, 13.923], [9.284, 5.359, 12.202], [0.489, 10.312, 11.598], [9.496, 8.738, 6.636], [3.752, 9.564, 5.981], [1.523, 3.654, 6.937], [4.634, 0.325, 14.785], [0.537, 2.247, 9.685], [4.036, 4.14, 10.613], [0.493, 5.216, 5.241], [8.732, 1.293, 14.795], [6.892, 3.44, 7.101], [9.928, 3.349, 13.232], [9.544, 8.254, 8.197], [1.056, 6.641, 5.866], [9.904, 6.9, 10.434], [10.058, 9.468, 10.565], [0.463, 1.273, 10.955], [3.296, 7.754, 7.845], [2.926, 1.389, 6.719], [8.011, 1.134, 6.981], [2.663, 1.814, 12.566], [3.258, 4.77, 11.96], [10.473, 7.84, 5.683], [5.292, 7.533, 5.948], [9.605, 1.288, 6.952], [10.063, 10.273, 6.571], [5.426, 0.315, 9.599], [0.107, 3.94, 6.233], [7.954, 8.522, 6.094], [10.096, 2.412, 5.844], [5.557, 6.594, 12.118], [5.992, 0.494, 17.227], [8.045, 3.818, 18.226], [1.994, 4.042, 20.942], [8.714, 0.541, 22.324], [7.882, 4.296, 13.615], [4.712, 7.546, 20.749], [3.467, 0.543, 22.334], [6.128, 2.292, 21.224], [7.72, 4.863, 15.448], [2.228, 9.146, 16.753], [0.053, 1.952, 15.458], [9.965, 4.045, 20.738], [0.321, 2.307, 19.089], [9.964, 0.544, 20.742], [4.763, 2.296, 22.7], [5.911, 9.275, 19.14], [4.713, 0.547, 20.746], [0.881, 5.793, 21.224], [5.97, 5.898, 18.992], [1.192, 8.945, 15.078], [5.969, 2.222, 19.161], [9.962, 7.544, 20.739], [1.993, 7.545, 20.944], [8.736, 9.014, 15.273], [10.011, 2.296, 22.698], [7.571, 9.294, 22.748], [7.57, 5.789, 22.753], [7.436, 9.466, 16.798], [6.128, 9.293, 21.226], [3.48, 2.146, 18.517], [8.911, 6.121, 17.934], [2.32, 2.293, 22.759], [10.061, 7.575, 18.657], [10.122, 0.477, 18.529], [1.034, 7.389, 17.271], [2.322, 9.294, 22.758], [3.371, 9.375, 18.53], [3.466, 7.543, 22.336], [7.243, 0.543, 20.932], [4.713, 4.05, 20.748], [1.993, 0.543, 20.946], [3.813, 10.101, 15.963], [0.88, 2.293, 21.227], [6.474, 7.654, 17.023], [7.115, 5.584, 17.264], [5.631, 3.981, 17.134], [10.012, 9.289, 22.698], [8.717, 7.539, 22.325], [10.011, 4.082, 18.464], [7.57, 2.29, 22.747], [4.546, 0.474, 18.677], [4.811, 7.634, 18.577], [0.879, 9.292, 21.227], [4.153, 4.001, 18.56], [7.243, 4.043, 20.934], [0.691, 9.316, 19.092], [2.572, 4.504, 17.303], [6.305, 0.225, 14.819], [7.24, 7.541, 20.94], [3.466, 4.043, 22.335], [10.012, 5.79, 22.695], [8.716, 4.04, 22.323], [0.713, 5.713, 19.067], [8.808, 9.086, 18.172], [4.763, 5.794, 22.71], [6.969, 2.55, 13.457], [2.32, 5.794, 22.755], [6.902, 2.342, 17.485], [8.087, 7.932, 11.927], [3.435, 6.033, 19.106], [4.765, 9.296, 22.704], [6.126, 5.791, 21.231], [3.456, 7.374, 16.946], [8.485, 1.037, 17.518], [6.854, 9.158, 11.829], [2.275, 6.154, 17.759], [5.625, 8.165, 12.588], [10.183, 8.928, 14.253], [6.506, 5.546, 12.901], [0.726, 0.491, 16.811], [4.502, 0.799, 10.825], [1.766, 2.594, 14.813], [3.354, 0.328, 12.024], [2.038, 9.784, 11.579]]}, "structure_after_r2SCAN": {"cell_angstrom": [10.5, 10.5, 28.0], "elements": "Si Si O O Si O Si O Si Si O O O O O O Si O O Si O O Si O O O O O Si O O O O Si O O Si Si O O Si O Si Si O O Si Si O O O O O O Si O O O O O O O Si O O Si O Si Si O O Si O O O Hf Hf O Hf Hf O Hf Hf O O O O O O Hf O O O O O O O O O Hf Hf O O O Hf Hf O O O Hf O O O O Hf O Hf O O Hf Hf O Hf Hf Hf Hf O O O O O Hf O Hf O O O O O Hf O O O Hf O O Ge Ge O Ge O O O O Ge O", "tags": "101011110001111000100001101100000001100111100011101010011100011000010001112212221112122122111221222121121112122221211122121121211122221121211122111111111111", "positions_angstrom": [[0.177, 4.181, 11.894], [3.743, 7.962, 6.281], [10.518, 7.621, 12.979], [6.683, 7.696, 8.176], [9.497, 6.992, 11.914], [1.422, 8.073, 9.454], [7.366, 1.054, 13.516], [2.679, 5.62, 9.297], [7.82, 4.75, 7.334], [2.595, 2.684, 7.61], [5.491, 1.182, 6.447], [4.347, 1.901, 14.574], [4.005, 6.331, 12.098], [3.705, 10.066, 13.468], [10.275, 3.14, 16.155], [7.615, 5.301, 8.852], [2.109, 6.927, 8.59], [10.08, 1.79, 8.446], [6.113, 6.688, 10.566], [6.416, 6.373, 9.06], [4.412, 10.348, 8.409], [3.906, 3.559, 7.929], [4.159, 0.345, 6.873], [10.599, 10.43, 13.139], [7.899, 0.032, 12.353], [9.396, 4.462, 7.17], [3.804, 4.098, 13.289], [6.624, 9.611, 10.06], [6.806, 7.455, 6.564], [1.114, 6.364, 7.458], [6.284, 1.548, 8.943], [2.072, 2.208, 9.046], [2.573, 7.153, 5.428], [4.028, 4.717, 9.05], [5.128, 5.672, 8.397], [10.584, 3.704, 10.325], [10.331, 8.212, 9.59], [6.64, 1.864, 7.378], [7.368, 5.939, 6.308], [1.682, 4.809, 12.003], [3.201, 2.671, 13.723], [9.441, 5.357, 12.215], [0.484, 10.372, 11.533], [9.496, 8.738, 6.636], [3.752, 9.564, 5.981], [1.523, 3.654, 6.937], [4.607, 0.304, 14.603], [0.54, 2.282, 9.655], [4.112, 4.19, 10.605], [0.493, 5.216, 5.241], [8.399, 1.461, 14.712], [6.892, 3.44, 7.101], [9.992, 3.19, 13.001], [9.544, 8.254, 8.197], [1.056, 6.641, 5.866], [9.922, 6.868, 10.365], [10.031, 9.45, 10.588], [0.345, 1.34, 10.934], [3.296, 7.754, 7.845], [2.926, 1.389, 6.719], [8.011, 1.134, 6.981], [2.852, 1.955, 12.274], [3.347, 4.851, 11.937], [10.473, 7.84, 5.683], [5.292, 7.533, 5.948], [9.605, 1.288, 6.952], [10.063, 10.273, 6.571], [5.525, 0.231, 9.564], [0.107, 3.94, 6.233], [7.954, 8.522, 6.094], [10.096, 2.412, 5.844], [5.599, 6.689, 12.108], [6.404, 0.424, 16.561], [8.396, 3.657, 17.864], [2.49, 3.839, 20.382], [9.21, 0.338, 21.764], [7.877, 4.173, 13.275], [5.209, 7.344, 20.188], [3.963, 0.34, 21.773], [6.624, 2.09, 20.663], [7.912, 4.348, 15.149], [2.553, 8.874, 16.594], [0.101, 1.827, 14.82], [10.461, 3.842, 20.178], [0.762, 2.121, 18.543], [10.46, 0.341, 20.181], [5.259, 2.093, 22.14], [6.482, 9.129, 18.493], [5.209, 0.344, 20.186], [1.377, 5.59, 20.663], [6.456, 5.722, 18.564], [1.558, 8.809, 14.861], [6.314, 2.047, 18.527], [10.458, 7.341, 20.178], [2.49, 7.342, 20.383], [9.038, 8.982, 15.127], [10.508, 2.093, 22.138], [8.068, 9.091, 22.187], [8.067, 5.586, 22.192], [7.734, 9.324, 16.746], [6.624, 9.09, 20.665], [3.76, 1.888, 18.081], [9.35, 5.906, 17.342], [2.817, 2.09, 22.199], [10.475, 7.319, 18.112], [10.516, 0.323, 17.989], [1.428, 7.041, 16.724], [2.818, 9.091, 22.198], [3.918, 9.078, 18.26], [3.962, 7.34, 21.775], [7.739, 0.34, 20.372], [5.209, 3.848, 20.188], [2.489, 0.34, 20.385], [4.059, 10.19, 16.002], [1.376, 2.09, 20.667], [6.809, 7.394, 16.573], [7.458, 5.408, 16.867], [5.983, 3.839, 16.678], [10.508, 9.086, 22.138], [9.213, 7.337, 21.764], [10.373, 3.875, 17.973], [8.066, 2.088, 22.186], [4.972, 0.339, 18.041], [5.212, 7.429, 18.068], [1.376, 9.089, 20.666], [4.567, 3.685, 18.087], [7.74, 3.84, 20.373], [1.259, 9.122, 18.341], [2.989, 4.214, 16.753], [6.143, 0.14, 14.089], [7.736, 7.338, 20.38], [3.962, 3.84, 21.774], [10.508, 5.588, 22.135], [9.212, 3.838, 21.762], [1.158, 5.476, 18.55], [9.251, 8.886, 17.95], [5.259, 5.591, 22.15], [6.976, 2.486, 12.865], [2.816, 5.591, 22.194], [7.446, 2.248, 16.783], [8.136, 7.805, 11.949], [3.902, 5.764, 18.545], [5.261, 9.093, 22.144], [6.622, 5.588, 20.671], [3.823, 7.218, 16.487], [8.716, 0.773, 17.376], [7.033, 9.148, 11.723], [2.71, 5.849, 17.208], [5.702, 8.286, 12.51], [10.503, 8.917, 14.195], [6.534, 5.597, 12.87], [0.762, 0.424, 16.147], [4.734, 0.567, 10.931], [1.817, 2.654, 14.495], [3.34, 0.32, 11.938], [2.018, 9.892, 11.313]]}, "run_times": ["melt and quench of 2 cells with the learned potential PET-MAD, 64 runs (156 atoms): 2,518 to 5,607 s each on 4 vCPUs (AMD EPYC, Intel Xeon).", "r²SCAN relaxation, 128 runs (156 atoms): 89 to 1,239 s each on 16 vCPUs (AMD EPYC, Intel Xeon).", "HSE06 single point, 3 runs (156 atoms): 444 to 1,556 s each on 16 vCPUs (AMD EPYC, Intel Xeon)."]}